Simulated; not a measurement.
{"material": "amorphous La₀.₈Ti₀.₂O₁.₆ on GaN", "family": "amorphous insulators on GaN and silicon carbide", "design": {"channel": "GaN", "host": "La", "guest": "Ti", "share": 0.2, "nitrogen": 0}, "what": "one cell of amorphous La₀.₈Ti₀.₂O₁.₆", "formula": "La28Ti7O56", "method": "Quenched from the melt with the learned potential PET-MAD, which also gave the vibrations, and relaxed with its cell in r²SCAN (our DFT code). The gap with vibrations is from one snapshot, so its difference from the gap at rest is noisy. A gap is at Γ. It passes over one filled level for every 20 anions, and up to as many empty ones that are spread over fewer than ten atoms. The optical permittivity is from r²SCAN in VASP.", "check_against_measurements": {"summary": "Barriers for holes were compared with 18 photoemission values from three groups, mostly of simple oxides on GaN. A change of insulator within one group's values was 0.63 eV off, against 1.03 eV for predicting no change, but among the metal oxides alone it was hardly better than predicting no change. Barriers for electrons failed the same check (1.6 eV off, no better than no change), and oxynitrides, the interface's own dipole and the other properties are unchecked.", "properties": {"barrier for holes": {"bar": "missed, with an error in a change of 0.63 eV, where 0.5 was allowed and predicting no change gives 1.03", "least_change_taken_as_resolved": "0.65 eV"}}, "failed": {"barrier for electrons": "an error in a change of 1.63 eV, against a bar of 0.50 and 1.60 for predicting no change"}}, "known_limit": "Against 12 measured cases on GaN and SiC, ten of this method's conduction edges were within about 0.8 eV, as often high as low. MgO's was about 3 eV too low, and that of an oxide of Al and Ti 1.5 eV too high. So a change in the barrier for electrons between insulators was no better than predicting none.", "caveats": ["By our own rule, a cell is partly crystallised if its cations' strongest Bragg peak is over half a perfect crystal's. Glassy ones have 0.15 to 0.4 of it, and some lie between.", "The hybrid's gaps of these glasses can miss those of real films by about 2 eV either way. Silica's is 9.9 eV against a measured 8.9 (Afanas'ev and Stesmans, 2000), and MgO's barriers on GaN are 2.3 eV for holes and 0.1 for electrons, against a measured 1.2 and 2.8 (Supardan and colleagues, 2019)."], "quench_ps": 13.8, "partly_crystallised": false, "density_g_cm3": 5.713, "optical_permittivity_zz": 4.223, "gap_ev": {"r2scan": 3.716, "hse06": 4.787, "dielectric_dependent_pbe0": 5.418, "dielectric_dependent_pbe0_with_vibrations": 5.095}, "cations": {"La": {"anions_around": 6.714, "median_bond_angstrom": 2.476}, "Ti": {"anions_around": 4.857, "median_bond_angstrom": 1.873}}, "largest_force_left_ev_angstrom": 0.037, "structure_from_learned_potential": {"lattice_angstrom": [[11.394, 0.0, 0.0], [0.0, 11.394, 0.0], [0.0, 0.0, 11.394]], "sites_fractional": [["O", 0.959, 0.7145, 0.3836], ["La", 0.5535, 0.1828, 0.7769], ["O", 0.7374, 0.7627, 0.4937], ["O", 0.8996, 0.1703, 0.0919], ["La", 0.0959, 0.8606, 0.3447], ["Ti", 0.9209, 0.8072, 0.8304], ["O", 0.7998, 0.9389, 0.8528], ["O", 0.2851, 0.3592, 0.1301], ["La", 0.5597, 0.0767, 0.4745], ["O", 0.5667, 0.872, 0.8518], ["La", 0.5972, 0.622, 0.4471], ["O", 0.046, 0.717, 0.7699], ["O", 0.0152, 0.3014, 0.287], ["O", 0.7198, 0.5299, 0.5976], ["O", 0.2446, 0.8728, 0.5148], ["La", 0.7018, 0.5205, 0.8032], ["Ti", 0.5923, 0.3521, 0.2818], ["O", 0.744, 0.3285, 0.3344], ["O", 0.7, 0.0231, 0.3249], ["O", 0.7962, 0.7041, 0.7895], ["O", 0.6795, 0.0527, 0.6491], ["La", 0.5541, 0.0227, 0.1731], ["La", 0.6095, 0.6435, 0.125], ["O", 0.2664, 0.3379, 0.3893], ["La", 0.9202, 0.5035, 0.2958], ["O", 0.5524, 0.5902, 0.9261], ["La", 0.3745, 0.8094, 0.2682], ["O", 0.3919, 0.1098, 0.0784], ["O", 0.3851, 0.3038, 0.7928], ["La", 0.0657, 0.3254, 0.0776], ["O", 0.523, 0.6872, 0.6428], ["La", 0.0117, 0.9995, 0.0419], ["O", 0.6939, 0.8612, 0.087], ["O", 0.0809, 0.517, 0.1619], ["La", 0.4196, 0.4217, 0.978], ["O", 0.0194, 0.9661, 0.8362], ["O", 0.9454, 0.9515, 0.2499], ["La", 0.7827, 0.8241, 0.3026], ["O", 0.7962, 0.2764, 0.7703], ["O", 0.1011, 0.3823, 0.8778], ["Ti", 0.3936, 0.7638, 0.5783], ["O", 0.2788, 0.5738, 0.9213], ["La", 0.2769, 0.5087, 0.2674], ["O", 0.9505, 0.4582, 0.4837], ["O", 0.9001, 0.1767, 0.5044], ["O", 0.9033, 0.8651, 0.6529], ["La", 0.8937, 0.0704, 0.6906], ["La", 0.6703, 0.8483, 0.671], ["O", 0.3159, 0.0232, 0.8545], ["O", 0.5721, 0.7765, 0.2846], ["O", 0.5045, 0.4451, 0.3775], ["La", 0.2074, 0.202, 0.8056], ["O", 0.3852, 0.6759, 0.443], ["O", 0.2101, 0.396, 0.6264], ["La", 0.9019, 0.6601, 0.5814], ["O", 0.4025, 0.0081, 0.3338], ["Ti", 0.6754, 0.9347, 0.9468], ["O", 0.6378, 0.09, 0.9774], ["La", 0.7757, 0.3377, 0.5574], ["O", 0.5993, 0.3483, 0.8873], ["O", 0.3749, 0.15, 0.5445], ["O", 0.1918, 0.7195, 0.235], ["O", 0.2013, 0.9679, 0.1503], ["La", 0.8772, 0.1448, 0.3022], ["La", 0.1794, 0.8901, 0.7441], ["Ti", 0.2619, 0.0373, 0.5081], ["O", 0.4271, 0.8806, 0.0685], ["La", 0.3939, 0.3563, 0.5517], ["O", 0.9341, 0.4857, 0.7258], ["La", 0.1256, 0.6803, 0.0415], ["La", 0.2907, 0.1749, 0.2446], ["O", 0.2288, 0.832, 0.9479], ["O", 0.4777, 0.9022, 0.5687], ["La", 0.4117, 0.7383, 0.8914], ["O", 0.4144, 0.6102, 0.1531], ["O", 0.5818, 0.272, 0.5885], ["O", 0.8774, 0.4016, 0.9602], ["O", 0.5993, 0.4079, 0.1315], ["O", 0.0182, 0.2398, 0.7168], ["Ti", 0.9445, 0.3559, 0.8087], ["O", 0.7421, 0.6041, 0.2736], ["O", 0.148, 0.1494, 0.0004], ["O", 0.1612, 0.0833, 0.3949], ["La", 0.7362, 0.2766, 0.0182], ["La", 0.0845, 0.2912, 0.4957], ["La", 0.1658, 0.5404, 0.7544], ["O", 0.5202, 0.2118, 0.2823], ["O", 0.9567, 0.7891, 0.9891], ["O", 0.1678, 0.0699, 0.6325], ["O", 0.2988, 0.7205, 0.7063], ["Ti", 0.3055, 0.9848, 0.0177]]}, "structure_after_r2scan": {"lattice_angstrom": [[11.704, -0.114, -0.005], [-0.114, 11.131, 0.241], [-0.005, 0.241, 11.431]], "sites_fractional": [["O", 0.955, 0.7081, 0.3775], ["La", 0.5048, 0.1658, 0.8008], ["O", 0.7385, 0.7673, 0.4933], ["O", 0.9007, 0.1653, 0.0864], ["La", 0.0969, 0.8559, 0.3452], ["Ti", 0.9235, 0.7894, 0.834], ["O", 0.7992, 0.9228, 0.8343], ["O", 0.2799, 0.357, 0.1337], ["La", 0.5604, 0.075, 0.4695], ["O", 0.5669, 0.88, 0.8492], ["La", 0.5944, 0.6244, 0.4446], ["O", 0.0648, 0.7097, 0.8201], ["O", 0.0072, 0.304, 0.2844], ["O", 0.7184, 0.516, 0.5808], ["O", 0.2482, 0.8754, 0.529], ["La", 0.6553, 0.5247, 0.7776], ["Ti", 0.6002, 0.3548, 0.2815], ["O", 0.7386, 0.3181, 0.3487], ["O", 0.6975, 0.0236, 0.3143], ["O", 0.8017, 0.6852, 0.7827], ["O", 0.7081, 0.0475, 0.618], ["La", 0.5584, 0.0301, 0.1611], ["La", 0.6094, 0.6406, 0.1241], ["O", 0.2632, 0.3427, 0.3875], ["La", 0.9146, 0.5029, 0.2921], ["O", 0.5403, 0.5914, 0.9292], ["La", 0.3755, 0.8104, 0.2645], ["O", 0.3975, 0.1343, 0.0651], ["O", 0.3672, 0.3137, 0.8006], ["La", 0.0685, 0.322, 0.0796], ["O", 0.5274, 0.6682, 0.6467], ["La", 0.0107, 0.9949, 0.0436], ["O", 0.6909, 0.8583, 0.0792], ["O", 0.0795, 0.515, 0.1629], ["La", 0.4146, 0.4134, 0.9834], ["O", 0.016, 0.9603, 0.8423], ["O", 0.9487, 0.95, 0.2507], ["La", 0.7822, 0.8239, 0.2987], ["O", 0.7883, 0.3568, 0.7823], ["O", 0.109, 0.3818, 0.877], ["Ti", 0.4013, 0.7596, 0.5888], ["O", 0.2752, 0.5765, 0.9339], ["La", 0.2708, 0.5129, 0.2577], ["O", 0.9403, 0.4488, 0.4812], ["O", 0.9111, 0.171, 0.4987], ["O", 0.9432, 0.8404, 0.657], ["La", 0.9123, 0.0475, 0.6742], ["La", 0.6734, 0.846, 0.6697], ["O", 0.324, 0.0411, 0.8463], ["O", 0.5717, 0.7727, 0.2816], ["O", 0.5084, 0.4483, 0.368], ["La", 0.1898, 0.2087, 0.7978], ["O", 0.3838, 0.6753, 0.4555], ["O", 0.2112, 0.3808, 0.6264], ["La", 0.8952, 0.6441, 0.5746], ["O", 0.4241, 0.0033, 0.3183], ["Ti", 0.6831, 0.9343, 0.9366], ["O", 0.6488, 0.0921, 0.9612], ["La", 0.7686, 0.3145, 0.5703], ["O", 0.5794, 0.3352, 0.8878], ["O", 0.3659, 0.1424, 0.5309], ["O", 0.1903, 0.7215, 0.2381], ["O", 0.2158, 0.9827, 0.1651], ["La", 0.8729, 0.1447, 0.2998], ["La", 0.1774, 0.887, 0.7588], ["Ti", 0.2429, 0.0399, 0.5195], ["O", 0.422, 0.8984, 0.0695], ["La", 0.391, 0.3539, 0.5447], ["O", 0.9878, 0.5067, 0.7144], ["La", 0.1141, 0.6784, 0.0327], ["La", 0.3055, 0.173, 0.2549], ["O", 0.2215, 0.8525, 0.9628], ["O", 0.4908, 0.8955, 0.5726], ["La", 0.4057, 0.748, 0.9219], ["O", 0.4139, 0.6226, 0.146], ["O", 0.5659, 0.2611, 0.6045], ["O", 0.9067, 0.4057, 0.9727], ["O", 0.6175, 0.4063, 0.1275], ["O", 0.984, 0.2432, 0.7343], ["Ti", 0.9512, 0.3829, 0.811], ["O", 0.7393, 0.6014, 0.2737], ["O", 0.1577, 0.1344, 0.9942], ["O", 0.1606, 0.079, 0.3929], ["La", 0.7446, 0.2888, 0.9915], ["La", 0.0784, 0.2968, 0.4893], ["La", 0.1872, 0.5398, 0.7549], ["O", 0.5204, 0.2159, 0.2826], ["O", 0.9409, 0.7824, 0.9971], ["O", 0.1428, 0.075, 0.635], ["O", 0.3118, 0.7291, 0.7228], ["Ti", 0.2973, 0.0105, 0.0206]]}, "run_times": ["r²SCAN and HSE06 on the channel's crystal in our DFT code (4 atoms): 11 s on 16 vCPUs (Intel Xeon).", "melt, quench and vibrations of the glass with PET-MAD, 6 runs (91 atoms): 893 to 1,368 s each on 4 vCPUs (AMD EPYC, Intel Xeon).", "r²SCAN relaxation of the glass in our DFT code, 6 runs (91 atoms): 183 to 804 s each on 16 vCPUs (AMD EPYC, Intel Xeon).", "levels of the glass in our DFT code, once with HSE06 and twice with dielectric-dependent PBE0, 6 runs (91 atoms): 216 to 385 s each on 16 vCPUs (AMD EPYC).", "melt and quench of the insulator on the channel with PET-MAD, 10 runs (281 atoms): 567 to 2,138 s each on 16 vCPUs (AMD EPYC, Intel Xeon).", "r²SCAN relaxation of the stack in our DFT code, 10 runs (371 atoms): 647 to 1,999 s each on 16 vCPUs (AMD EPYC, Intel Xeon)."]}